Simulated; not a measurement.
{"formula": "Ho2Nb3Ge4", "space_group": "Pnma", "property": "orbital make-up of the electronic states", "method": {"name": "r²SCAN, with Löwdin's projections of the states", "program": "our DFT code", "known_error": "In our tests on 61 crystals, our DFT code and VASP agreed within 0.05 eV on a centre and 1 point on a share nine times in ten, but another choice of orbitals often changes a share by 10 to 60% of itself, and typically moves a centre by 0.1 eV, or by 0.3 for an early metal's d and 0.7 for a metal's p."}, "notes": ["Our DFT code projects the states on free atoms' orbitals, made orthogonal by Löwdin's method, and our own script averages over energy, so counts and shares are approximate.", "A shell's centre is the mean energy of the middle 80% of its filled states, over all its element's atoms, and its marks are the means around their 10% and 90% points. Its count includes its share of the bonds, so a formally empty shell has one too.", "Energies are from the Fermi level, and states are counted down to −17 eV. A shell may have gaps between its marks, so its centre is a mean and needn't be a level. Weight in a distant band can pull a mark far out, and the centre too.", "Densities of states are of both spins, and are converged to about 5%, except beside narrow peaks and in dips. Those at the Fermi level are averaged over about 0.1 eV, so beside a steep edge they take in its tail.", "The rest of the states lies in shells that aren't named, such as most elements' outer s, or in no orbital, as between the atoms. Most metals' empty p shells aren't projected on, so their neighbours' counts and shares take in part of that weight.", "The d shell of Ho is wide enough to take in part of the neighbours' states, so its weight in the filled states and at the Fermi level can be too high.", "The remaining notes are on the crystal's structure and ground state.", "Ho is calculated as trivalent, with its 4f electrons held in the core, so their moment and levels are left out. Its PAW file is pslibrary's, regenerated with an added f projector that was set by agreement with VASP."], "structure": {"cell": {"a": 6.967, "b": 13.495, "c": 7.151}, "sites": [["Ho", "8d", 0.0032, 0.0955, 0.1746], ["Nb", "4c", 0.1652, 0.25, 0.5129], ["Nb", "8d", 0.1589, 0.6268, 0.3278], ["Ge", "4c", 0.041, 0.25, 0.8799], ["Ge", "4c", 0.3052, 0.25, 0.1372], ["Ge", "8d", 0.1751, 0.0412, 0.5383]], "relaxed_in": "r²SCAN", "starting_structure": "a calculated one from the Materials Project"}, "values": {"filled_shells": {"Ho 5d": {"electrons_per_atom": 2.3, "centre_eV": -2.47, "lower_mark_eV": -7.8, "upper_mark_eV": -0.5}, "Nb 4d": {"electrons_per_atom": 4.3, "centre_eV": -2.03, "lower_mark_eV": -5.6, "upper_mark_eV": -0.5}, "Ge 4s": {"electrons_per_atom": 1.3, "centre_eV": -9.0, "lower_mark_eV": -10.5, "upper_mark_eV": -6.2}, "Ge 4p": {"electrons_per_atom": 2.9, "centre_eV": -2.97, "lower_mark_eV": -5.4, "upper_mark_eV": -1.3}}, "states_at_the_fermi_level_per_eV_per_atom": 0.33, "mean_states_per_eV_per_atom_in_ranges_from_the_fermi_level": {"−1.5 to 0 eV": 0.66, "−0.3 to 0 eV": 0.42, "0 to 0.3 eV": 0.25, "0 to 1.5 eV": 0.38}, "shares_at_the_fermi_level_percent": {"Nb 4d": 65, "Ho 5d": 17, "Ge 4p": 13, "Ge 4s": 1, "the rest": 4}, "states_at_the_fermi_level_per_eV_per_atom_of_its_element": {"Ho 5d": 0.24, "Nb 4d": 0.64, "Ge 4s": 0.005, "Ge 4p": 0.096}}, "ground_state": {"method": "r²SCAN", "program": "our DFT code", "energy_above_hull_meV_per_atom": 0, "magnetic_order_without_4f_moments": "none"}, "notes_on_the_results": {"notes": ["Within 1.5 eV of the Fermi level the density of states, per eV and atom and averaged over about 0.1 eV, is highest (0.95) at −0.80 eV. It stays above half of that from −1.48 to −0.23 eV. Within 1.5 eV of the Fermi level it is lowest (0.23) at +0.30 eV."]}, "run_times": {"this_property": ["Our DFT code, r²SCAN single point with density of states (36 atoms, 75 k-points, 450-point k-mesh for the density of states): 3.8 min on 16 vCPUs (Intel Xeon)."]}}